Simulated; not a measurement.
{"material": "amorphous Fe₇₃Co₁₅B₁₂", "nominal_atomic_percent": {"B": 12.0, "Co": 15.0, "Fe": 73.0}, "how_its_cells_were_made": "The learned potential PET-OMat-S 1.0 cooled 4 melts of about 100 atoms (starting temperature 2600 to 2800 K) at 72 to 76 K/ps, with its pressure corrected to DFT's, to 45% of their starting temperature, and then to 300 K in a few ps. VASP, in r²SCAN at one k-point, with collinear spin from a ferromagnetic start, then relaxed each glass's atoms and volume at 0 K. So fast a quench leaves more disorder than a real glass has, and the composition may really crystallise or unmix.", "cell": "Number 3 of 4. One cell's values scatter about the glass's.", "atoms_in_the_cell": {"B": 12, "Co": 14, "Fe": 71}, "structure": {"method": "A learned potential's quench, relaxed in r²SCAN by VASP.", "cubic_cell_side_angstrom": 10.216, "positions_angstrom": {"B": [[1.29, 9.1, 8.94], [8.14, 6.72, 8.13], [0.78, 0.56, 1.73], [4.33, 3.9, 2.71], [2.07, 8.45, 5.34], [4.5, 6.81, 0.13], [3.97, 6.71, 4.2], [8.68, 0.11, 9.37], [2.76, 3.1, 7.58], [8.24, 2.23, 4.85], [1.35, 4.41, 3.82], [5.18, 0.66, 5.31]], "Co": [[6.36, 3.76, 7.52], [5.05, 9.94, 3.52], [3.66, 6.7, 2.11], [7.86, 6.39, 3.81], [6.41, 3.18, 2.24], [0.98, 6.66, 1.28], [8.29, 2.05, 8.54], [7.71, 8.36, 9.52], [2.42, 4.55, 2.08], [8.82, 3.47, 0.79], [1.15, 6.97, 8.98], [8.63, 3.65, 6.35], [1.54, 1.86, 6.18], [6.14, 3.6, 5.05]], "Fe": [[10.08, 1.65, 0.1], [0.53, 9.63, 6.19], [2.64, 0.89, 7.95], [0.78, 7.1, 6.24], [6.31, 5.94, 9.14], [9.83, 5.43, 4.94], [6.33, 3.09, 10.04], [9.67, 8.27, 8.07], [5.5, 6.34, 5.65], [8.61, 7.76, 5.87], [2.11, 5.06, 8.1], [4.98, 10.13, 7.32], [2.61, 8.7, 7.41], [6.25, 7.11, 1.28], [6.48, 7.87, 7.4], [5.05, 4.94, 1.07], [1.79, 6.44, 3.85], [2.76, 8.17, 10.11], [0.26, 0.5, 8.31], [1.17, 2.61, 1.92], [8.24, 4.4, 8.89], [9.99, 4.98, 2.46], [4.37, 8.45, 5.64], [7.8, 1.29, 0.86], [5.73, 5.36, 3.37], [0.95, 0.45, 3.88], [6.81, 1.59, 6.37], [6.99, 9.35, 1.33], [10.02, 9.12, 0.23], [2.76, 5.67, 0.08], [8.81, 0.09, 4.82], [8.05, 4.07, 3.78], [2.23, 2.8, 9.64], [0.53, 4.54, 10.14], [9.85, 5.55, 7.58], [4.3, 4.32, 9.16], [4.26, 4.56, 6.82], [7.0, 1.1, 3.56], [1.7, 4.28, 5.93], [4.75, 2.11, 3.73], [9.14, 6.43, 10.0], [4.76, 2.2, 8.29], [8.11, 9.93, 7.32], [2.98, 0.69, 2.36], [7.68, 8.64, 3.53], [7.54, 5.63, 6.47], [2.98, 6.54, 6.05], [3.84, 2.7, 1.17], [5.56, 7.74, 3.5], [9.47, 1.56, 6.42], [4.0, 2.33, 6.01], [3.06, 8.58, 3.57], [9.09, 2.05, 2.76], [3.04, 0.25, 5.19], [0.04, 8.19, 4.01], [4.19, 0.5, 9.88], [5.31, 8.53, 9.44], [6.55, 0.47, 9.17], [7.58, 5.22, 1.47], [5.5, 1.0, 1.5], [1.44, 8.79, 1.97], [9.22, 9.97, 2.35], [2.48, 2.58, 3.94], [4.36, 8.9, 1.47], [0.09, 2.94, 4.52], [6.59, 9.35, 5.46], [8.97, 7.5, 1.86], [3.59, 4.7, 4.42], [0.42, 3.12, 8.01], [4.07, 6.84, 8.17], [1.96, 0.32, 0.1]]}}, "density": {"method": "The volume that VASP's r²SCAN gave after the learned potential's quench.", "known_error": "Against 31 measured amorphous metals it was 3% high on average, and its root-mean-square error in a change was 9%.", "g_per_cm3": 7.66}}